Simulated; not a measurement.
{"formula": "NiAl2S4", "space_group": "P4_122", "property": "phonon spectrum", "method": {"name": "harmonic phonons by finite displacements in r²SCAN", "program": "The DFT code for the forces and phonopy 4.13 for the interpolation, with our own scripts for the force constants and sums", "known_error": "In our tests of r²SCAN on magnetic insulators, mostly with a U, the highest optical frequency at Γ, without any longitudinal shift, was typically 1% from the measured one and at worst 35% (17 crystals), and the entropy, which lacks the spins' part, up to 22% too low (4)."}, "notes": ["The force constants are from frozen waves at 6 distinct wavevectors, on a superlattice that is at least 14 Å across.", "The LO–TO splitting is from Born charges and ε∞ found by perturbation theory with PBEsol+U, on the crystal as relaxed in PBEsol+U, with a U of 6.2 eV on Ni, so the longitudinal modes and the highest frequency are less sure than the rest.", "The optical frequencies at Γ are without the shift of the longitudinal modes.", "The sums over the modes are given whether or not the crystal survives to each temperature, and leave out anharmonicity, thermal expansion and the spins' part.", "An instability between the calculated wavevectors could be missed, as could a weak one to a uniform strain.", "The Debye temperature is that of a Debye spectrum with the same mean frequency, and can lie far from the usual one, which rests on the sound waves.", "The dispersion's lines are in the reciprocal axes of the conventional cell, and run from Γ up to the wave that doubles the primitive cell. A point with * is interpolated, which is least sure for the lowest branches, and can make a real mode imaginary. At ζ = 0 the longitudinal modes have their shift for that direction.", "The remaining notes are on the crystal's structure and ground state.", "r²SCAN can choose the wrong magnetic order, or give one to a crystal that really has none."], "caution": "The crystal's structure or ground state is in some doubt; see the notes after the results.", "structure": {"cell": {"a": 7.008, "c": 9.946}, "sites": [["Ni", "4a", 0, 0.2463, 0], ["Al", "4b", 0.5, 0.2421, 0], ["Al", "4c", 0.2505, 0.2505, 0.375], ["S", "8d", 0.0134, 0.2495, 0.7574], ["S", "8d", 0.2509, 0.4825, 0.9919]], "relaxed_in": "r²SCAN", "starting_structure": "a calculated one from the Open Quantum Materials Database"}, "values": {"has_imaginary_modes": false, "highest_frequency_cm-1": 482, "optical_frequencies_at_gamma_cm-1": [111, 114, 117, 124, 126, 126, 138, 147, 147, 151, 159, 161, 161, 169, 172, 172, 173, 174, 178, 178, 181, 181, 193, 202, 202, 207, 215, 215, 216, 218, 226, 226, 234, 234, 246, 249, 258, 260, 260, 265, 265, 266, 270, 271, 271, 271, 281, 281, 296, 296, 311, 311, 318, 318, 321, 337, 342, 343, 347, 347, 355, 357, 376, 376, 376, 396, 396, 396, 397, 400, 408, 409, 412, 412, 414, 414, 416, 422, 424, 467, 467], "highest_longitudinal_frequency_at_gamma_cm-1": 475, "frequencies_at_zone_boundary_cm-1": {"Z": [73, 73, 73, 73, 105, 105, 125, 125, 129, 129, 144, 144, 154, 154, 158, 158, 168, 168, 170, 170, 178, 178, 179, 179, 182, 182, 215, 215, 216, 216, 222, 222, 229, 229, 229, 229, 232, 232, 255, 255, 256, 256, 261, 261, 272, 272, 274, 274, 281, 281, 288, 288, 294, 294, 318, 318, 329, 329, 332, 332, 332, 332, 353, 353, 363, 363, 382, 382, 401, 401, 404, 404, 409, 409, 409, 409, 413, 413, 414, 414, 444, 444, 475, 475], "X": [75, 81, 100, 104, 116, 124, 126, 130, 133, 134, 140, 144, 149, 156, 156, 158, 163, 170, 173, 176, 176, 187, 199, 204, 209, 212, 214, 222, 223, 226, 227, 228, 232, 234, 235, 237, 239, 239, 243, 248, 252, 252, 255, 258, 260, 261, 268, 272, 273, 282, 286, 294, 299, 302, 302, 313, 313, 315, 321, 331, 338, 340, 343, 345, 352, 353, 376, 382, 389, 390, 393, 400, 404, 404, 409, 415, 417, 417, 421, 426, 445, 450, 468, 482], "R": [85, 85, 86, 86, 110, 110, 111, 111, 123, 123, 150, 150, 156, 156, 163, 163, 164, 164, 185, 185, 191, 191, 201, 201, 211, 211, 215, 215, 223, 223, 232, 232, 236, 236, 238, 238, 243, 243, 247, 247, 251, 251, 263, 263, 264, 264, 265, 265, 276, 276, 285, 285, 288, 288, 303, 303, 316, 316, 328, 328, 333, 333, 342, 342, 355, 355, 377, 377, 398, 398, 401, 401, 403, 403, 413, 413, 416, 416, 424, 424, 443, 443, 477, 477], "M": [107, 111, 112, 112, 123, 123, 126, 132, 147, 151, 156, 156, 169, 170, 170, 170, 172, 174, 174, 177, 181, 181, 182, 190, 205, 210, 210, 217, 220, 220, 221, 227, 227, 232, 236, 238, 240, 240, 255, 256, 256, 260, 261, 261, 268, 268, 269, 271, 274, 285, 285, 287, 292, 292, 294, 301, 320, 321, 326, 326, 337, 337, 337, 349, 361, 368, 368, 373, 382, 386, 390, 390, 394, 402, 402, 403, 412, 412, 413, 420, 463, 464, 464, 470], "A": [110, 110, 123, 123, 126, 126, 137, 137, 139, 139, 142, 142, 154, 154, 154, 154, 180, 180, 183, 183, 194, 194, 203, 203, 213, 213, 215, 215, 224, 224, 226, 226, 232, 232, 237, 237, 244, 244, 245, 245, 252, 252, 254, 254, 260, 260, 268, 268, 279, 279, 283, 283, 299, 299, 302, 302, 315, 315, 323, 323, 339, 339, 340, 340, 364, 364, 369, 369, 392, 392, 393, 393, 397, 397, 399, 399, 414, 414, 418, 418, 462, 462, 468, 468]}, "dispersion_cm-1": {"(ζ, 0, 0)": {"ζ = 0": [0, 0, 0, 111, 114, 117, 124, 126, 126, 138, 147, 148, 151, 159, 161, 161, 169, 172, 172, 173, 174, 178, 178, 181, 181, 193, 202, 202, 207, 215, 215, 217, 218, 226, 226, 234, 235, 246, 249, 258, 260, 260, 265, 265, 266, 270, 271, 271, 275, 281, 286, 295, 296, 311, 311, 318, 318, 321, 337, 342, 343, 347, 354, 355, 357, 376, 376, 381, 396, 396, 396, 397, 400, 408, 409, 412, 414, 414, 416, 422, 424, 464, 467, 475], "ζ = 1/4*": [39, 54, 85, 106, 117, 124, 125, 126, 130, 137, 139, 140, 152, 154, 155, 162, 165, 167, 169, 179, 179, 185, 192, 193, 197, 205, 205, 209, 212, 215, 217, 225, 229, 231, 234, 237, 242, 242, 249, 249, 250, 256, 258, 260, 262, 269, 269, 274, 275, 281, 288, 293, 299, 307, 309, 312, 313, 317, 334, 335, 341, 345, 346, 348, 353, 365, 381, 386, 387, 391, 396, 399, 405, 406, 409, 414, 416, 418, 418, 422, 431, 461, 466, 478], "ζ = 1/2": [75, 81, 100, 104, 116, 124, 126, 130, 133, 134, 140, 144, 149, 156, 156, 158, 163, 170, 173, 176, 176, 187, 199, 204, 209, 212, 214, 222, 223, 226, 227, 228, 232, 234, 235, 237, 239, 239, 243, 248, 252, 252, 255, 258, 260, 261, 268, 272, 273, 282, 286, 294, 299, 302, 302, 313, 313, 315, 321, 331, 338, 340, 343, 345, 352, 353, 376, 382, 389, 390, 393, 400, 404, 404, 409, 415, 417, 417, 421, 426, 445, 450, 468, 482]}, "(ζ, ζ, 0)": {"ζ = 0": [0, 0, 0, 111, 114, 117, 124, 126, 126, 138, 147, 148, 151, 159, 161, 161, 169, 172, 172, 173, 174, 178, 178, 181, 181, 193, 202, 202, 207, 215, 215, 217, 218, 226, 226, 234, 235, 246, 249, 258, 260, 260, 265, 265, 266, 270, 271, 271, 275, 281, 286, 295, 296, 311, 311, 318, 318, 321, 337, 342, 343, 347, 354, 355, 357, 376, 376, 381, 396, 396, 396, 397, 400, 408, 409, 412, 414, 414, 416, 422, 424, 464, 467, 475], "ζ = 1/4*": [72, 73, 105, 116, 118, 122, 124, 128, 135, 138, 146, 146, 148, 154, 160, 162, 164, 169, 173, 178, 180, 188, 190, 190, 199, 209, 210, 212, 214, 222, 224, 228, 229, 231, 236, 239, 240, 242, 247, 249, 252, 254, 260, 264, 267, 269, 270, 272, 277, 279, 287, 293, 294, 298, 305, 308, 314, 315, 332, 332, 339, 342, 343, 346, 347, 367, 380, 383, 386, 390, 394, 399, 404, 409, 409, 412, 413, 415, 418, 419, 441, 463, 465, 474], "ζ = 1/2": [107, 111, 112, 112, 123, 123, 126, 132, 147, 151, 156, 156, 169, 170, 170, 170, 172, 174, 174, 177, 181, 181, 182, 190, 205, 210, 210, 217, 220, 220, 221, 227, 227, 232, 236, 238, 240, 240, 255, 256, 256, 260, 261, 261, 268, 268, 269, 271, 274, 285, 285, 287, 292, 292, 294, 301, 320, 321, 326, 326, 337, 337, 337, 349, 361, 368, 368, 373, 382, 386, 390, 390, 394, 402, 402, 403, 412, 412, 413, 420, 463, 464, 464, 470]}, "(0, 0, ζ)": {"ζ = 0": [0, 0, 0, 112, 114, 117, 124, 126, 126, 138, 147, 147, 152, 159, 161, 161, 169, 172, 172, 173, 174, 178, 179, 181, 181, 193, 202, 202, 207, 215, 215, 217, 218, 226, 226, 234, 234, 246, 252, 258, 260, 260, 265, 265, 266, 270, 271, 271, 276, 281, 281, 295, 296, 311, 311, 318, 318, 321, 337, 342, 347, 347, 355, 357, 358, 376, 376, 378, 396, 396, 396, 400, 402, 408, 409, 412, 412, 414, 414, 422, 424, 467, 467, 471], "ζ = 1/4*": [38, 39, 56, 99, 100, 122, 124, 126, 126, 139, 141, 148, 155, 155, 156, 165, 167, 170, 171, 173, 175, 175, 178, 179, 181, 196, 200, 207, 210, 213, 218, 219, 221, 225, 228, 243, 243, 245, 247, 250, 253, 259, 261, 267, 268, 271, 274, 275, 276, 281, 282, 294, 296, 302, 317, 320, 321, 322, 335, 337, 341, 344, 350, 356, 362, 366, 377, 387, 395, 401, 401, 402, 403, 408, 411, 412, 412, 414, 414, 418, 431, 457, 473, 473], "ζ = 1/2": [73, 73, 73, 73, 105, 105, 125, 125, 129, 129, 144, 144, 154, 154, 158, 158, 168, 168, 170, 170, 178, 178, 179, 179, 182, 182, 215, 215, 216, 216, 222, 222, 229, 229, 229, 229, 232, 232, 255, 255, 256, 256, 261, 261, 272, 272, 274, 274, 281, 281, 288, 288, 294, 294, 318, 318, 329, 329, 332, 332, 332, 332, 353, 353, 363, 363, 382, 382, 401, 401, 404, 404, 409, 409, 409, 409, 413, 413, 414, 414, 444, 444, 475, 475]}}, "density_of_states": {"bin_width_cm-1": 25, "percent_of_modes": [0, 0, 1, 2, 5, 6, 8, 6, 8, 11, 10, 7, 5, 7, 3, 6, 10, 1, 3, 1]}, "mean_frequency_cm-1": 267, "mean_frequency_by_element_cm-1": {"Ni": 175, "Al": 301, "S": 273}, "debye_temperature_of_the_mean_frequency_K": 512, "widest_gap_cm-1": 0, "zero_point_energy_meV_per_atom": 49.6, "vibrational_free_energy_meV_per_atom": {"50 K": 49, "100 K": 48, "200 K": 38, "298 K": 19, "600 K": -80, "1000 K": -268}, "vibrational_entropy_J_per_K_mol_atoms": {"50 K": 0.9, "100 K": 4.9, "200 K": 14.7, "298 K": 22.7, "600 K": 38.7, "1000 K": 51.2}, "isochoric_heat_capacity_J_per_K_mol_atoms": {"50 K": 2.6, "100 K": 9.6, "200 K": 18.3, "298 K": 21.5, "600 K": 24.0, "1000 K": 24.6}, "isochoric_specific_heat_at_298_K_J_per_g_K": 0.624, "mean_on_site_force_constant_N_per_m": {"Ni": 119, "Al": 163, "S": 156}, "rms_displacement_along_one_axis_at_298_K_Å": {"Ni": 0.081, "Al": 0.08, "S": 0.076}, "rms_displacement_along_one_axis_at_0_K_Å": {"Ni": 0.044, "Al": 0.05, "S": 0.048}, "rms_displacement_by_axis_at_298_K_Å": {"Ni": {"c": 0.082, "perpendicular to c": 0.08}, "Al": {"c": 0.08, "perpendicular to c": 0.08}, "S": {"c": 0.077, "perpendicular to c": 0.076}}}, "ground_state": {"method": "r²SCAN", "program": "dft", "energy_above_hull_meV_per_atom": 0, "magnetic_order": "antiferromagnetic"}, "notes_on_the_results": {"notes": ["The zone's boundary is listed only where a wave doubles the cell. The softest mode there has 50% of its kinetic energy on S, 30% on Ni and 20% on Al, and moves the atoms mostly perpendicular to c. Ni moves furthest.", "The spectrum has no gap wider than 6 cm⁻¹.", "The forces are those of its calculated antiferromagnetic order at 0 K.", "The remaining notes are on the crystal's structure and ground state.", "Without a U, the gap in r²SCAN of a compound with moments on an open d shell can be several times too narrow."]}, "run_times": {"this_property": ["r²SCAN single point, 102 runs (spin-polarised): from 41 s (56 atoms, 32 k-points) to 11 min (112 atoms, 16 k-points) on 16 vCPUs, summing to 8.0 h.", "PBEsol+U single point, 2 runs (56 atoms, spin-polarised): 13 s (3×3×3 k-mesh) and 39 s (54 k-points) on 16 vCPUs (Intel Xeon).", "PBEsol+U relaxation (56 atoms, 3×3×3 k-mesh, spin-polarised, 5 steps): 16 s on 16 vCPUs (AMD EPYC).", "PBEsol+U single point with band energies, 5 runs (56 atoms, 54 k-points, spin-polarised): from 63 s (bands at 15 k-points) to 3.1 min (bands at 19 k-points) on 16 vCPUs (Intel Xeon), summing to 8.1 min.", "PBEsol+U DFPT permittivity and Born charges with their ground state (56 atoms, 3×3×3 k-mesh, further k-points of its own for the field's response, spin-polarised): 3.2 min on 16 vCPUs (Intel Xeon).", "phonopy, phonon spectrum and thermal properties from given force constants (28 atoms): 7 s on 4 vCPUs (Intel Xeon).", "phonopy, phonon density of states from given force constants (28 atoms): 2 s on 4 vCPUs (Intel Xeon).", "phonopy, phonon dispersion from given force constants (28 atoms): 2 s on 4 vCPUs (Intel Xeon).", "Together these used 131 vCPU-hours."]}}